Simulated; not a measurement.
{"formula": "Ba4ErRu3O12", "space_group": "Cm", "property": "effective masses", "method": {"name": "r²SCAN without spin–orbit coupling or phonons, as the bare bands' conductivity masses, averaged over each edge's carriers at 300 K", "program": "Our DFT code and BoltzTraP2 26.3.1", "known_error": "We have no test on magnets or on bands as narrow as its electrons' and holes', whose masses depend strongly on the functional, and whose real carriers often hop as small polarons."}, "notes": ["A carrier's mass is the harmonic mean over directions.", "The distance to the next band is the least at one k-point, among the states within 0.1 eV of the edge.", "Real 4f levels, which are left out, can lie within the gap, and then take the place of a band edge.", "The moments are held in their order, which a real crystal may have lost at 300 K. Another order, even of nearly the same energy, can halve or double a heavy mass.", "Values are capped at 50 mₑ. A heavier mass is only rough, and the interpolation's noise can make it far too light.", "The remaining notes are on the crystal's structure and ground state.", "The crystal's structure is within 0.1 Å of space group C2/m.", "Er is calculated as trivalent, with its 4f electrons held in the core, so their moment and levels are left out. Its PAW file is pslibrary's, regenerated with an added f projector that was set by agreement with VASP.", "r²SCAN can choose the wrong magnetic order, or give one to a crystal that really has none."], "caution": "Some of these results are doubtful; see the notes after them.", "structure": {"cell": {"a": 10.201, "b": 5.865, "c": 10.196, "beta": 108.93}, "sites": [["Ba", "2a", 0, 0, 0], ["Ba", "2a", 0.1566, 0, 0.4639], ["Ba", "2a", 0.414, 0, 0.2439], ["Ba", "2a", 0.5737, 0, 0.7112], ["Er", "2a", 0.2865, 0, 0.8553], ["Ru", "2a", 0.6971, 0, 0.0945], ["Ru", "2a", 0.7857, 0, 0.3538], ["Ru", "2a", 0.876, 0, 0.6158], ["O", "2a", 0.0717, 0, 0.7168], ["O", "2a", 0.5009, 0, 0.9944], ["O", "2a", 0.6767, 0, 0.4904], ["O", "2a", 0.8966, 0, 0.2194], ["O", "4b", 0.1664, 0.2639, 0.2295], ["O", "4b", 0.2341, 0.2632, 0.9808], ["O", "4b", 0.339, 0.263, 0.7287], ["O", "4b", 0.4078, 0.2695, 0.4801]], "relaxed_in": "r²SCAN", "starting_structure": "a calculated one from the Materials Project"}, "values": {"electron_mass_mₑ": 7.5, "electron_masses_by_direction_mₑ": {"along b": 2.9, "along [101]": 20, "along [10−1]": "over 50"}, "electron_density_of_states_mass_mₑ": 7.2, "effective_density_of_conduction_states_at_300_K_per_cm3": 4.9e+20, "distance_to_the_next_conduction_band_of_its_spin_eV": 0.04, "hole_mass_mₑ": 20, "hole_masses_by_direction_mₑ": {"along b": 9.4, "at 7° from [101]": 32, "at 7° from [10−1]": "over 50"}, "hole_density_of_states_mass_mₑ": 9.2, "effective_density_of_valence_states_at_300_K_per_cm3": 7e+20, "distance_to_the_next_valence_band_of_its_spin_eV": 0.23}, "ground_state": {"method": "r²SCAN", "program": "our DFT code", "energy_above_hull_meV_per_atom": 5, "magnetic_order_without_4f_moments": "antiferromagnetic", "kind_of_order_is_decided_in_this_method": false}, "notes_on_the_results": {"notes": ["Electrons: 2.89 mₑ along b, 19.8 along [101] and 530 along [10−1], with a harmonic mean of 7.52. Their density-of-states mass, with all bands and valleys, is 7.21 mₑ. At the edge's own wavevector, the next band of its spin lies 0.14 eV higher. Among the states within 0.1 eV of the edge, that vertical distance falls to about 0.04 eV.", "Holes: 9.36 mₑ along b, 32.1 at 7° from [101] and 96 at 7° from [10−1], with a harmonic mean of 20.2. Their density-of-states mass, with all bands and valleys, is 9.16 mₑ. At the edge's own wavevector, the next band of its spin lies 0.31 eV lower. Among the states within 0.1 eV of the edge, that vertical distance falls to about 0.23 eV.", "The gap of these bands, 0.39 eV, is well under HSE06's, 1.61, but HSE06 can overstate the gaps of such compounds, so either may be the nearer.", "The real crystal may be a metal, without these band edges.", "The magnetic cell is twice as large as the crystal's primitive cell. That folds the bands, so the next band can be the same one, brought from another wavevector.", "The remaining notes are on the crystal's structure and ground state.", "The crystal's relaxation began in space group R-3m with 20 atoms in the primitive cell, and didn't keep that symmetry.", "The magnetic order is undecided, since the states that were compared may fill their orbitals differently.", "Without a U, the gap in r²SCAN of a compound with moments on an open d shell can be several times too narrow.", "The ground state leaves out spin–orbit coupling, which is strong on Ru, and can change or remove the moments, and with them the order and any gap."]}, "run_times": {"this_property": ["Our DFT code, r²SCAN single point with band energies, 4 runs (40 atoms, 80 k-points, spin-polarised): from 2.5 min (bands at 33 k-points) to 11 min (bands at 320 k-points) on 16 vCPUs (AMD EPYC), summing to 29 min.", "BoltzTraP2, band interpolation and Boltzmann transport (40 atoms, 18 bands, 150 irreducible k-points): 5 s on 4 vCPUs (Intel Xeon).", "Together these used 7.6 vCPU-hours."]}}